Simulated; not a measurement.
{"formula": "Ba2Mg3F10", "space_group": "C2/m", "property": "point defect", "of": {"defect": "Mg vacancy", "site": ["Mg", "4i", 0.3227, 0, 0.984]}, "method": {"name": "r²SCAN supercell at one k-point, searched from several starting structures in PBEsol, corrected for its size, and set against HSE06's band edges", "program": "VASP 6.6.1, with our DFT code for the band edges and the permittivity, and pydefect 0.10.1 for the correction", "known_error": "This sort of defect wasn't checked systematically, but donors' levels deeper than 0.1 eV were 0.4 eV from measured ones on average, and anion vacancies' 0.6 eV; formation energies were 0.5 eV off for Schottky and Frenkel pairs, nearly all in halides, and a like calculation of neutral oxygen vacancies was 0.8 eV off."}, "notes": ["Only the nearest neighbours are listed, so longer bonds may be left out.", "The remaining notes are on the crystal's structure and ground state.", "The gap of a halide in r²SCAN is typically 25 to 35% too narrow, by our tests."], "caution": "Some of these results are doubtful; see the notes after them.", "structure": {"cell": {"a": 18.487, "b": 5.931, "c": 7.783, "beta": 112}, "sites": [["Ba", "4i", 0.1143, 0, 0.7203], ["Ba", "4i", 0.2172, 0, 0.3154], ["Mg", "4g", 0, 0.2465, 0], ["Mg", "4i", 0.3227, 0, 0.984], ["Mg", "4i", 0.4262, 0, 0.5456], ["F", "4e", 0.25, 0.25, 0], ["F", "4h", 0, 0.2805, 0.5], ["F", "4i", 0.0168, 0, 0.1801], ["F", "4i", 0.2634, 0, 0.7195], ["F", "4i", 0.3664, 0, 0.2566], ["F", "4i", 0.4781, 0, 0.8179], ["F", "8j", 0.1107, 0.2473, 0.0263], ["F", "8j", 0.148, 0.262, 0.4736]], "relaxed_in": "r²SCAN", "starting_structure": "a calculated one from the Materials Project"}, "values": {"stable_charges": null, "transition_levels": null, "formation_energy_with_fermi_level_at_valence_band_top_eV": null, "formation_energy_with_fermi_level_in_mid_gap_eV": null}, "ground_state": {"method": "r²SCAN", "program": "our DFT code", "energy_above_hull_meV_per_atom": 0, "magnetic_order": "none"}, "notes_on_the_results": {"notes": ["Charges from +4 to −2 were calculated, in a supercell of 60 atoms whose images lie 9.7 Å apart. There, at one mean-value k-point, away from Γ, VASP relaxed 54 defect structures with PBEsol, and then, with r²SCAN, the best at each charge that the defect held. A relaxation stops, often at its first step in the second functional, once it is predicted to gain under 4 meV more in the first or 8 meV in the second, and that gain is counted. One that runs out of steps may have up to 50 meV left. The size correction (after Kumagai and Oba) uses a static permittivity of 8.7 to 11.4 by axis. Of three sites it is on the one that is lowest at a charge of −2, by 0.38 and 0.47 eV in PBEsol. Its other charges were started only there, and on another site its levels may differ.", "The band edges are HSE06's, by our DFT code, 9.5 eV apart. Aligned by the mean electrostatic potential, HSE06's valence-band top lies 1.08 eV below r²SCAN's, and its conduction-band bottom 0.26 eV above r²SCAN's, whose gap is 8.15 eV with the supercell's settings. Unless it is said below, a deep level stays put while those edges move, so its depth changes by that edge's shift.", "The defect's levels aren't settled, since at a charge of +4 the whole cell rearranged. Started from the same rearrangement, the perfect supercell gains nothing that matters in PBEsol, so the rearrangement is the defect's own, and reaches too far for this cell.", "The study goes on without counting those runs of the defect, so none of the numbers below is settled. That leaves no calculated state at a charge of +4, though one there may be stable. It may lie far lower, so any formation energy below may be far too high, and any charge beyond those that were calculated is a guess. As the Fermi level rises through the gap, the defect's charge goes from 0 to −1, then −2. (0/−1) isn't settled: it comes out 0.50 eV above the valence-band top and 8.99 eV below the conduction-band bottom, but would move towards the trapped hole's level by as much as that one is too deep. The crossing (0/−2) doesn't depend on that, and lies 2.01 eV above the valence-band top. (−1/−2) lies 3.52 eV above the valence-band top and 5.96 eV below the conduction-band bottom: its hole traps itself on a single F (one with 4 Ba neighbours). That comes from the closed shell's own orbital, counted from the band edge, which avoids the self-interaction that spreads such a carrier. This level moves with that edge, so HSE06's shift is no part of its depth.", "At a charge of −2, its 6 nearest F (at first 1.94 to 2.04 Å away) move about 0.2 Å outwards. At a charge of 0, one F atom nearby moves 2.9 Å, into the empty site, and then has 1 F at 1.75 Å and 1 Mg at 1.98 Å, while one other F atom moves 1.5 Å, and two F have formed a bond of 1.65 Å. At a charge of −1 the defect has the trapped hole. 93% of its orbital is on one F. The F's 4 bonds to Ba, of 2.62 to 2.81 Å, lengthen by between 0.16 and 0.53 Å. The F moves 0.45 Å relative to those neighbours.", "Formation energy, not settled: −1.87 eV with the Fermi level in mid-gap (3.59 eV at the valence-band top and −11.36 eV at the conduction-band bottom), under the conditions of growth that favour the defect most, with a chemical potential, counted from the element at 0 K, of −9.41 eV for Mg, in equilibrium with F₂ gas at 1000 K and 1 bar and solid Ba₆Mg₇F₂₆ from the Materials Project. Under the conditions that favour it least, it costs 9.41 eV more. Where the energy is below zero, the defect would form until it had moved the Fermi level.", "At a charge of −1 the defect can capture an electron from the conduction-band bottom, which frees 5.96 eV. Its luminescence isn't settled, since its levels aren't, so these numbers are only for information. The atoms then move, by 5.9 amu^½ Å in mass-weighted distance, and give 2.02 eV to phonons, so the emission peaks at 3.94 eV. Of that relaxation, 0.65 eV is the correction for the cell's size, mostly for the ions' polarisation beyond it. The motion and its forces are only those within the cell. By the forces that set off that motion, the phonons' mean energy is 28 meV, and so the Huang–Rhys factor is 73. That makes the band 0.56 eV wide at half its height in the cold, and 0.80 eV at 300 K. The two states' parabolas cross 1.9 eV up, which is the classical barrier to capture without light. Any error in HSE06's gap passes into these energies.", "At a charge of +4 and 0 at least one starting structure didn't settle, or rearranged the whole cell, and is left out. At a charge of 0 or above, the vacancy's holes can bond the anions around it in many ways. So further starting structures brought those anions together, or moved one towards the empty site. The most promising new structures, if any, were also relaxed in r²SCAN, and count where it finds them clearly lower. A still lower one isn't ruled out. At a charge of +2, r²SCAN's own state would be stable. It is left out, since this method can't put a further hole's energy on the same footing as the trapped first one's, so the defect may well turn positive.", "These further numbers aren't settled. A state at a charge of +2 isn't counted, since this method can't put a further, loosely held hole on the same footing as the trapped first one. A state at a charge of +4 isn't counted, since the whole cell rearranged. If they are counted, then by r²SCAN's own states, at +4, +3, +2, +1, 0, −1 and −2, without the trapped one, (+2/0) lies 0.41 eV above the valence-band top, and the uncounted state at a charge of +4 misses being stable by 0.87 eV. A carrier in a wide orbital is counted from its band edge there, and moves with it from r²SCAN to HSE06. The energy of so spread a hole depends on the cell. At its one k-point, the perfect crystal's highest filled level lies 0.06 eV below the valence-band top."]}, "run_times": {"this_property": ["Our DFT code, r²SCAN single point (30 atoms, 24 k-points): 8 s on 16 vCPUs (Intel Xeon).", "Our DFT code, HSE06 single point with band energies (30 atoms, 16 k-points, bands at 1 k-point): 2.1 min on 16 vCPUs (AMD EPYC).", "Our DFT code, r²SCAN single point with band energies (30 atoms, 48 k-points, bands at 4 k-points): 13 s on 16 vCPUs (AMD EPYC).", "Our DFT code, r²SCAN DFPT Γ-point phonons, permittivity and Born charges with their ground state (30 atoms, 24 k-points, further k-points of its own for the field's response): 5 s on one H100 GPU.", "pydefect, finite-size charge corrections, 57 runs: 1 to 5 s each on 4 vCPUs (AMD EPYC), summing to 2.8 min.", "Its runs, timed or not, include those on the perfect crystal, and any on an element, but not those behind its hull of competing phases."]}}